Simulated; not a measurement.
{"formula": "AgCuHgSnS4", "space_group": "I-4", "property": "plasma frequency and Fermi velocity", "method": {"name": "r²SCAN", "program": "The DFT code and BoltzTraP2 26.3.1", "known_error": "In our tests on 28 metals, its plasma frequencies missed the measured ones by 13% in the median and were mostly too high, most of all in the magnets Fe and FeSn, at 1.7 and 2.6 times the measured."}, "notes": ["The remaining notes are on the crystal's structure and ground state.", "r²SCAN puts Cu's and Ag's filled d levels too high, so such a compound's gap is typically 0.6 to 1.1 eV too narrow, and can close."], "caution": "Some of these results are doubtful; see the notes after them.", "values": {"plasma_frequency_eV": null, "rms_fermi_velocity_1e5_m_per_s": null, "resistivity_times_mean_free_path_1e-16_ohm_m2": null}, "structure": {"cell": {"a": 5.741, "c": 11.132}, "sites": [["Ag", "2a", 0, 0, 0], ["Cu", "2b", 0, 0, 0.5], ["Hg", "2c", 0, 0.5, 0.25], ["Sn", "2d", 0, 0.5, 0.75], ["S", "8g", 0.2198, 0.2427, 0.6176]], "relaxed_in": "r²SCAN", "starting_structure": "a calculated one from the Open Quantum Materials Database"}, "ground_state": {"method": "r²SCAN", "program": "dft", "energy_above_hull_meV_per_atom": 2, "magnetic_order": "none"}, "notes_on_the_results": {"notes": ["BoltzTraP2 interpolated the bands from 1234 irreducible k-points. The sums over the Fermi surface are at 300 K, without spin–orbit coupling. The plasma frequency is Drude's, unscreened. All electrons are taken to have one mean free path λ, which isn't calculated. Correlations that make electrons heavier are left out. The figures below failed a check, so they are only a guide, and aren't given as values.", "The plasma frequency is 0.17 eV in the ab plane and 0.17 along c, with a root mean square of 0.17. The root-mean-square velocity is 3.95 × 10⁵ m/s.", "The resistivity times λ is 8900 × 10⁻¹⁶ Ω m² in the ab plane and 8600 along c, with a harmonic mean of 8800. A product of over 999 isn't given as a value, since it is only rough, and the k-mesh's noise can make it far too low.", "With under 0.02 states per eV and atom at the Fermi level the sums are unsure, since the k-meshes may miss or misjudge such small pockets of carriers. The valence and conduction bands overlap by next to nothing, if at all, so the number of carriers depends strongly on the temperature.", "These figures aren't quite converged: between the two densest k-meshes that were used, the plasma frequency differs by 5%.", "A plasma frequency under 0.2 eV may be mostly the k-mesh's noise.", "These figures fail our check of the slopes at some points, where the interpolated ones are about 14% too steep."]}, "run_times": {"this_property": ["r²SCAN single point with band energies (8 atoms, 245 k-points, bands at 67 k-points): 43 s on 4 vCPUs (Intel Xeon).", "r²SCAN single point with band energies, 6 runs (8 atoms, 245 k-points): from 20 s (bands at 168 k-points) to 69 s (bands at 1,234 k-points) on 16 vCPUs, summing to 3.5 min.", "BoltzTraP2, band interpolation and Boltzmann transport, 4 runs (8 atoms, 4 bands): from 3 s (67 irreducible k-points) to 8 s (1,234 irreducible k-points) on 4 vCPUs (Intel Xeon), summing to 18 s.", "Together these used 61 vCPU-minutes."]}}